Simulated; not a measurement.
{"material": "amorphous Zn₀.₆Sc₀.₄O₁.₂ on SiGe₃", "family": "amorphous insulators on silicon, germanium and other cubic channels", "design": {"channel": "SiGe3", "host": "Zn", "guest": "Sc", "share": 0.4, "nitrogen": 0}, "what": "one periodic stack of amorphous Zn₀.₆Sc₀.₄O₁.₂ and SiGe₃(001), with two interfaces", "formula": "Sc26Zn39Ge64O94Si24", "method": "A stack is periodic, with two abrupt interfaces on SiGe₃(001), and has no native oxide, interlayer, hydrogen or fixed charge. The insulator has just enough extra anions to take the electrons of the faces' cut bonds. The channel is an unstrained, ordered cell of eight atoms, and not a random alloy. The insulator was melted and quenched between the faces by the learned potential PET-MAD, with every mass set to 25 u, under restraints that keep the channel whole, its back bonds free of anions, the anions apart and the film unpolarised. Then r²SCAN relaxed it for up to about eight steps at one k-point, with the channel's inner planes held, and lined up the two sides by the potentials at their atoms. The insulator's edges are medians over 6 cells of the glass alone, which PET-MAD quenched and r²SCAN relaxed. They are from PBE0 with 1/ε∞ of exact exchange, in one snapshot of PET-MAD's zero-point and 300 K vibrations. The channel's edges are HSE06's at r²SCAN's lattice, with the valence edge raised as spin–orbit coupling raises r²SCAN's. The code is our DFT code, but for the channel's lattice and spin–orbit shift and the glass's ε∞, which are VASP's.", "check_against_measurements": {"summary": "This method failed its check, against internal photoemission from one group on 12 channels and photoemission from seven groups on silicon. Between channels, a change in the insulator's conduction edge over the channel's valence edge was 0.68 eV off (root mean square), where 0.5 was allowed and predicting no change gives 0.70. A change of insulator was 0.69 eV off for electrons, against 0.64, and 0.87 for holes, against 0.92. Without silica, both were about twice as far off as predicting no change. Against internal photoemission, the conduction edges of insulators other than silica lay 0.5 eV too low on silicon, on average, and 0.5 eV too high on germanium. Barriers for holes were 0.7 eV too high on average, and Al₂O₃'s and HfO₂'s on silicon 0.9 to 2.3 eV too high. Nine of the alloy channels weren't compared, SiGe among them. The channel's gap, which the barrier for electrons subtracts, is unchecked, as are the density, the permittivity and the bonds.", "properties": {}}, "caveats": ["The potential feels no long-range field, and it sets where the ions near the interface end up, and so the interface's dipole. Melting eight pairs again in r²SCAN moved their mean barriers by up to 0.7 eV, and the standard errors leave that out.", "A stack has a gap if r²SCAN gives it over 0.3 eV at its one k-point. The others are averaged in, and the mean is unsound if they are the majority.", "By our own rule, a cell is partly crystallised if its cations' strongest Bragg peak is over half a perfect crystal's. Glassy ones have 0.15 to 0.4 of it, and some lie between.", "The hybrid's gaps of these glasses can miss those of real films by about 2 eV either way. Silica's is 9.9 eV against a measured 8.9 (Afanas'ev and Stesmans, 2000)."], "this_stack": {"electron_barrier_ev": 0.809, "hole_barrier_ev": 2.753, "r2scan_gap_at_one_k_point_ev": 1.159}, "mean_of_all_stacks": {"electron_barrier_ev": 1.097, "hole_barrier_ev": 2.464, "percent_with_a_gap": 100.0}, "partly_crystallised": false, "strongest_bragg_peak_of_the_cations": 0.18, "mean_atom_of_the_channel_faces": {"bonds_to_insulator_anions": 2.062, "bonds_to_insulator_cations": 0.125, "bonds_along_the_face": 0.0, "share_with_under_four_bonds": 0.0}, "largest_force_left_ev_angstrom": 0.43, "quench_ps": 14.7, "structure_from_learned_potential": {"lattice_angstrom": [[11.229, 0.0, 0.0], [0.0, 11.229, 0.0], [0.0, 0.0, 32.587]], "sites_fractional": [["Ge", 0.0298, 0.0151, 0.4293], ["Ge", 0.2193, 0.243, 0.4282], ["Ge", 0.9783, 0.472, 0.4316], ["Ge", 0.2654, 0.763, 0.4331], ["Ge", 0.478, 0.9799, 0.4241], ["Ge", 0.7602, 0.2651, 0.433], ["Ge", 0.5417, 0.5189, 0.4312], ["Ge", 0.7347, 0.7538, 0.4357], ["Ge", 0.3676, 0.1313, 0.3873], ["Ge", 0.3745, 0.6141, 0.392], ["Ge", 0.8696, 0.1178, 0.3904], ["Ge", 0.8737, 0.6296, 0.3924], ["Si", 0.1118, 0.3728, 0.3837], ["Si", 0.1343, 0.8754, 0.3863], ["Si", 0.6356, 0.3781, 0.386], ["Si", 0.6236, 0.871, 0.3854], ["Si", 0.2514, 0.0012, 0.3442], ["Si", 0.2467, 0.4957, 0.3465], ["Si", 0.7478, 0.9964, 0.3458], ["Si", 0.7547, 0.5053, 0.3456], ["Ge", 0.9921, 0.2434, 0.3441], ["Ge", 0.0012, 0.7506, 0.3469], ["Ge", 0.5024, 0.2538, 0.346], ["Ge", 0.4957, 0.7443, 0.3456], ["Ge", 0.1264, 0.1236, 0.3015], ["Ge", 0.3736, 0.3764, 0.3015], ["Ge", 0.1264, 0.6236, 0.3015], ["Ge", 0.3736, 0.8764, 0.3015], ["Ge", 0.6264, 0.1236, 0.3015], ["Ge", 0.8736, 0.3764, 0.3015], ["Ge", 0.6264, 0.6236, 0.3015], ["Ge", 0.8736, 0.8764, 0.3015], ["Ge", 0.0014, 0.9986, 0.2575], ["Ge", 0.2486, 0.2514, 0.2575], ["Ge", 0.0014, 0.4986, 0.2575], ["Ge", 0.2486, 0.7514, 0.2575], ["Ge", 0.5014, 0.9986, 0.2575], ["Ge", 0.7486, 0.2514, 0.2575], ["Ge", 0.5014, 0.4986, 0.2575], ["Ge", 0.7486, 0.7514, 0.2575], ["Ge", 0.3736, 0.1236, 0.2144], ["Ge", 0.3736, 0.6236, 0.2144], ["Ge", 0.8736, 0.1236, 0.2144], ["Ge", 0.8736, 0.6236, 0.2144], ["Si", 0.1264, 0.3764, 0.2144], ["Si", 0.1264, 0.8764, 0.2144], ["Si", 0.6264, 0.3764, 0.2144], ["Si", 0.6264, 0.8764, 0.2144], ["Si", 0.2486, 0.9986, 0.1723], ["Si", 0.2486, 0.4986, 0.1723], ["Si", 0.7486, 0.9986, 0.1723], ["Si", 0.7486, 0.4986, 0.1723], ["Ge", 0.0014, 0.2514, 0.1723], ["Ge", 0.0014, 0.7514, 0.1723], ["Ge", 0.5014, 0.2514, 0.1723], ["Ge", 0.5014, 0.7514, 0.1723], ["Ge", 0.1264, 0.1236, 0.1292], ["Ge", 0.3736, 0.3764, 0.1292], ["Ge", 0.1264, 0.6236, 0.1292], ["Ge", 0.3736, 0.8764, 0.1292], ["Ge", 0.6264, 0.1236, 0.1292], ["Ge", 0.8736, 0.3764, 0.1292], ["Ge", 0.6264, 0.6236, 0.1292], ["Ge", 0.8736, 0.8764, 0.1292], ["Ge", 0.0075, 0.9971, 0.0826], ["Ge", 0.2462, 0.2548, 0.0828], ["Ge", 0.9968, 0.5052, 0.0857], ["Ge", 0.2526, 0.7485, 0.0836], ["Ge", 0.4961, 0.0098, 0.0823], ["Ge", 0.7628, 0.2388, 0.085], ["Ge", 0.5058, 0.4993, 0.0841], ["Ge", 0.7435, 0.7586, 0.0822], ["Ge", 0.3736, 0.1384, 0.0349], ["Ge", 0.3831, 0.6272, 0.0389], ["Ge", 0.8851, 0.1153, 0.035], ["Ge", 0.8772, 0.6339, 0.0414], ["Si", 0.1293, 0.3943, 0.0429], ["Si", 0.1339, 0.8737, 0.0398], ["Si", 0.646, 0.3762, 0.0479], ["Si", 0.6286, 0.8996, 0.038], ["Si", 0.2589, 0.988, 0.9941], ["Si", 0.2631, 0.5501, 0.9839], ["Si", 0.7697, 0.9756, 0.9873], ["Si", 0.7681, 0.4866, 0.0017], ["Ge", 0.9876, 0.2932, 0.9974], ["Ge", 0.0292, 0.7296, 0.9901], ["Ge", 0.5513, 0.2617, 0.9971], ["Ge", 0.4878, 0.7949, 0.9934], ["Zn", 0.0468, 0.3556, 0.7226], ["O", 0.52, 0.2091, 0.8307], ["O", 0.0488, 0.4669, 0.6742], ["Sc", 0.7791, 0.0511, 0.6727], ["Zn", 0.5597, 0.8804, 0.5139], ["Zn", 0.1617, 0.1865, 0.909], ["O", 0.5103, 0.7176, 0.5136], ["Sc", 0.926, 0.404, 0.9018], ["O", 0.7, 0.2136, 0.4798], ["O", 0.1762, 0.915, 0.6347], ["O", 0.1458, 0.2893, 0.5448], ["Zn", 0.4193, 0.697, 0.6988], ["O", 0.0155, 0.0821, 0.8873], ["Sc", 0.4179, 0.4012, 0.5868], ["O", 0.4628, 0.2728, 0.5446], ["O", 0.3526, 0.1884, 0.9205], ["O", 0.7708, 0.2652, 0.8041], ["O", 0.1271, 0.2188, 0.6983], ["Sc", 0.5089, 0.8077, 0.772], ["Zn", 0.6681, 0.237, 0.9332], ["O", 0.938, 0.0131, 0.6459], ["O", 0.2525, 0.6723, 0.6866], ["O", 0.4679, 0.9968, 0.5524], ["Sc", 0.7658, 0.246, 0.7416], ["Sc", 0.4805, 0.1654, 0.7711], ["O", 0.5463, 0.3585, 0.6347], ["O", 0.6655, 0.4887, 0.8112], ["Sc", 0.2879, 0.5237, 0.7671], ["O", 0.1785, 0.0429, 0.9572], ["O", 0.0548, 0.5183, 0.4742], ["Zn", 0.8264, 0.4373, 0.7901], ["Zn", 0.4834, 0.9831, 0.6868], ["O", 0.7804, 0.0213, 0.8302], ["Sc", 0.6082, 0.5769, 0.5239], ["O", 0.5356, 0.9735, 0.8861], ["O", 0.6549, 0.9286, 0.6726], ["O", 0.3807, 0.4632, 0.8855], ["O", 0.9015, 0.5897, 0.802], ["Zn", 0.1919, 0.827, 0.6867], ["O", 0.0233, 0.8152, 0.8636], ["O", 0.1652, 0.9634, 0.5504], ["O", 0.4641, 0.7636, 0.8321], ["Sc", 0.3216, 0.9309, 0.5888], ["Sc", 0.1584, 0.2366, 0.8034], ["O", 0.6522, 0.6222, 0.4509], ["O", 0.8744, 0.3857, 0.7332], ["O", 0.3758, 0.8723, 0.4426], ["O", 0.5647, 0.7627, 0.9467], ["Zn", 0.8507, 0.7108, 0.76], ["Sc", 0.6024, 0.9775, 0.5995], ["Sc", 0.1455, 0.4486, 0.5209], ["Zn", 0.9148, 0.1291, 0.5993], ["O", 0.7747, 0.5992, 0.5463], ["O", 0.3068, 0.4222, 0.714], ["Zn", 0.7364, 0.6051, 0.8491], ["Sc", 0.7667, 0.6877, 0.9355], ["O", 0.4008, 0.4467, 0.8049], ["O", 0.9924, 0.9352, 0.4749], ["Zn", 0.6555, 0.334, 0.8451], ["O", 0.6825, 0.5467, 0.9667], ["O", 0.5266, 0.4585, 0.4809], ["O", 0.223, 0.4184, 0.9643], ["O", 0.2615, 0.3382, 0.4676], ["O", 0.6432, 0.8104, 0.5879], ["O", 0.8252, 0.067, 0.7351], ["Zn", 0.2694, 0.9843, 0.7529], ["Zn", 0.0202, 0.6833, 0.9025], ["O", 0.1347, 0.3982, 0.776], ["Sc", 0.0957, 0.3326, 0.6042], ["O", 0.7575, 0.0776, 0.9515], ["O", 0.3415, 0.6059, 0.9464], ["O", 0.0939, 0.8011, 0.9456], ["O", 0.0365, 0.4819, 0.5699], ["Zn", 0.0437, 0.9081, 0.5976], ["O", 0.6907, 0.0204, 0.5377], ["O", 0.528, 0.5472, 0.5807], ["Zn", 0.8797, 0.5159, 0.6837], ["O", 0.5772, 0.6103, 0.8833], ["O", 0.9743, 0.3496, 0.8433], ["Zn", 0.6089, 0.0558, 0.8418], ["Sc", 0.8488, 0.9576, 0.5172], ["Sc", 0.0533, 0.5085, 0.8215], ["O", 0.1367, 0.6108, 0.9945], ["Zn", 0.5426, 0.2762, 0.6863], ["O", 0.128, 0.1265, 0.4504], ["Zn", 0.4998, 0.7201, 0.6025], ["O", 0.8242, 0.6662, 0.704], ["O", 0.1096, 0.1494, 0.6092], ["Sc", 0.8616, 0.471, 0.5785], ["Zn", 0.6873, 0.7631, 0.6911], ["O", 0.9364, 0.8488, 0.7837], ["O", 0.5533, 0.0034, 0.7822], ["O", 0.0792, 0.5286, 0.8849], ["O", 0.0253, 0.2664, 0.9435], ["Zn", 0.3261, 0.861, 0.8409], ["O", 0.8748, 0.3623, 0.452], ["O", 0.2732, 0.9393, 0.8868], ["Sc", 0.7278, 0.2928, 0.6222], ["Zn", 0.9918, 0.9993, 0.7581], ["O", 0.346, 0.7616, 0.5805], ["O", 0.7251, 0.1104, 0.6135], ["O", 0.2224, 0.7395, 0.4857], ["O", 0.9132, 0.3006, 0.6119], ["Zn", 0.3975, 0.0197, 0.9173], ["O", 0.444, 0.9682, 0.6306], ["O", 0.378, 0.9151, 0.9742], ["O", 0.1261, 0.9613, 0.7174], ["Sc", 0.8953, 0.1767, 0.8385], ["Zn", 0.7339, 0.962, 0.7725], ["Sc", 0.5129, 0.507, 0.9298], ["O", 0.8273, 0.5437, 0.8939], ["Zn", 0.2317, 0.5044, 0.9063], ["O", 0.7203, 0.2241, 0.682], ["Zn", 0.127, 0.8672, 0.5052], ["O", 0.4565, 0.629, 0.7533], ["O", 0.9284, 0.1149, 0.5381], ["O", 0.224, 0.2611, 0.8581], ["O", 0.5834, 0.3101, 0.7456], ["O", 0.9201, 0.8557, 0.5618], ["O", 0.8635, 0.3922, 0.9789], ["O", 0.1737, 0.6265, 0.8002], ["O", 0.0176, 0.1334, 0.7948], ["O", 0.4693, 0.3923, 0.9767], ["O", 0.5742, 0.3453, 0.8983], ["O", 0.9305, 0.6505, 0.9535], ["Sc", 0.2188, 0.5037, 0.6691], ["Zn", 0.3333, 0.2887, 0.9674], ["Zn", 0.8099, 0.2332, 0.5261], ["Zn", 0.7888, 0.7511, 0.5685], ["O", 0.5313, 0.0235, 0.4718], ["Zn", 0.0924, 0.7825, 0.8061], ["O", 0.2276, 0.8834, 0.7961], ["Zn", 0.6114, 0.5279, 0.6368], ["O", 0.8094, 0.8509, 0.9679], ["Zn", 0.29, 0.2466, 0.714], ["Sc", 0.5563, 0.1305, 0.5195], ["Zn", 0.9031, 0.1358, 0.9275], ["Sc", 0.5691, 0.7989, 0.8853], ["Zn", 0.1148, 0.1268, 0.5454], ["O", 0.2973, 0.1562, 0.771], ["Zn", 0.3936, 0.3674, 0.5014], ["Zn", 0.457, 0.5721, 0.8422], ["O", 0.7769, 0.4828, 0.635], ["O", 0.7463, 0.7756, 0.8746], ["O", 0.3152, 0.5, 0.5355], ["Zn", 0.3467, 0.672, 0.5292], ["O", 0.6809, 0.7998, 0.757], ["O", 0.7484, 0.8336, 0.482], ["O", 0.8089, 0.2551, 0.8942], ["O", 0.4395, 0.1487, 0.7053], ["Sc", 0.1097, 0.932, 0.9058], ["Zn", 0.5429, 0.4699, 0.7684], ["O", 0.7402, 0.3483, 0.5598], ["Sc", 0.1009, 0.0715, 0.6645], ["O", 0.265, 0.4066, 0.6202], ["Zn", 0.8672, 0.8732, 0.8444], ["Sc", 0.4027, 0.2926, 0.8701], ["O", 0.4027, 0.8718, 0.7241], ["O", 0.5514, 0.6744, 0.6614]]}, "structure_after_r2scan": {"lattice_angstrom": [[11.229, 0.0, 0.0], [0.0, 11.229, 0.0], [0.0, 0.0, 32.587]], "sites_fractional": [["Ge", 0.0258, 0.0167, 0.4292], ["Ge", 0.2134, 0.2429, 0.4283], ["Ge", 0.9779, 0.4745, 0.4315], ["Ge", 0.2674, 0.7666, 0.4333], ["Ge", 0.4773, 0.9815, 0.4212], ["Ge", 0.7594, 0.2707, 0.4324], ["Ge", 0.5379, 0.5197, 0.4307], ["Ge", 0.73, 0.7523, 0.4344], ["Ge", 0.3647, 0.1343, 0.3875], ["Ge", 0.3716, 0.6149, 0.3924], ["Ge", 0.8663, 0.1194, 0.391], ["Ge", 0.8733, 0.6315, 0.3931], ["Si", 0.1099, 0.3742, 0.3839], ["Si", 0.1338, 0.878, 0.3872], ["Si", 0.6345, 0.3814, 0.3859], ["Si", 0.622, 0.871, 0.3843], ["Si", 0.2509, 0.0017, 0.344], ["Si", 0.2461, 0.4954, 0.346], ["Si", 0.748, 0.9967, 0.3451], ["Si", 0.7552, 0.5068, 0.3452], ["Ge", 0.9917, 0.2432, 0.344], ["Ge", 0.0021, 0.7512, 0.3468], ["Ge", 0.5028, 0.2547, 0.3456], ["Ge", 0.4944, 0.743, 0.345], ["Ge", 0.1264, 0.1236, 0.3015], ["Ge", 0.3736, 0.3764, 0.3015], ["Ge", 0.1264, 0.6236, 0.3015], ["Ge", 0.3736, 0.8764, 0.3015], ["Ge", 0.6264, 0.1236, 0.3015], ["Ge", 0.8736, 0.3764, 0.3015], ["Ge", 0.6264, 0.6236, 0.3015], ["Ge", 0.8736, 0.8764, 0.3015], ["Ge", 0.0014, 0.9986, 0.2575], ["Ge", 0.2486, 0.2514, 0.2575], ["Ge", 0.0014, 0.4986, 0.2575], ["Ge", 0.2486, 0.7514, 0.2575], ["Ge", 0.5014, 0.9986, 0.2575], ["Ge", 0.7486, 0.2514, 0.2575], ["Ge", 0.5014, 0.4986, 0.2575], ["Ge", 0.7486, 0.7514, 0.2575], ["Ge", 0.3736, 0.1236, 0.2144], ["Ge", 0.3736, 0.6236, 0.2144], ["Ge", 0.8736, 0.1236, 0.2144], ["Ge", 0.8736, 0.6236, 0.2144], ["Si", 0.1264, 0.3764, 0.2144], ["Si", 0.1264, 0.8764, 0.2144], ["Si", 0.6264, 0.3764, 0.2144], ["Si", 0.6264, 0.8764, 0.2144], ["Si", 0.2486, 0.9986, 0.1723], ["Si", 0.2486, 0.4986, 0.1723], ["Si", 0.7486, 0.9986, 0.1723], ["Si", 0.7486, 0.4986, 0.1723], ["Ge", 0.0014, 0.2514, 0.1723], ["Ge", 0.0014, 0.7514, 0.1723], ["Ge", 0.5014, 0.2514, 0.1723], ["Ge", 0.5014, 0.7514, 0.1723], ["Ge", 0.1264, 0.1236, 0.1292], ["Ge", 0.3736, 0.3764, 0.1292], ["Ge", 0.1264, 0.6236, 0.1292], ["Ge", 0.3736, 0.8764, 0.1292], ["Ge", 0.6264, 0.1236, 0.1292], ["Ge", 0.8736, 0.3764, 0.1292], ["Ge", 0.6264, 0.6236, 0.1292], ["Ge", 0.8736, 0.8764, 0.1292], ["Ge", 0.0086, 0.9952, 0.0837], ["Ge", 0.2493, 0.2474, 0.0842], ["Ge", 0.0004, 0.5024, 0.0841], ["Ge", 0.2508, 0.7508, 0.0851], ["Ge", 0.4972, 0.0054, 0.0838], ["Ge", 0.7601, 0.2376, 0.0858], ["Ge", 0.5043, 0.4994, 0.0847], ["Ge", 0.7436, 0.7547, 0.0836], ["Ge", 0.3721, 0.1265, 0.0362], ["Ge", 0.3834, 0.6332, 0.0408], ["Ge", 0.8743, 0.1021, 0.037], ["Ge", 0.8663, 0.6232, 0.0413], ["Si", 0.1189, 0.3653, 0.0413], ["Si", 0.1243, 0.8647, 0.0406], ["Si", 0.6354, 0.3669, 0.0486], ["Si", 0.6241, 0.8905, 0.0399], ["Si", 0.2521, 0.976, 0.9975], ["Si", 0.2507, 0.5478, 0.9941], ["Si", 0.764, 0.9619, 0.9912], ["Si", 0.7566, 0.4728, 0.0033], ["Ge", 0.9694, 0.2716, 0.9985], ["Ge", 0.0106, 0.7189, 0.993], ["Ge", 0.5434, 0.2482, 0.9984], ["Ge", 0.4855, 0.7902, 0.9957], ["Zn", 0.0278, 0.3452, 0.723], ["O", 0.5007, 0.1969, 0.8313], ["O", 0.0324, 0.4594, 0.6762], ["Sc", 0.7609, 0.0364, 0.6744], ["Zn", 0.4933, 0.8756, 0.5044], ["Zn", 0.1478, 0.1712, 0.9096], ["O", 0.4943, 0.7115, 0.5142], ["Sc", 0.9132, 0.3873, 0.9039], ["O", 0.6919, 0.2206, 0.4783], ["O", 0.1685, 0.9074, 0.6356], ["O", 0.1464, 0.2772, 0.5464], ["Zn", 0.4035, 0.6859, 0.6978], ["O", 0.0085, 0.0665, 0.891], ["Sc", 0.4036, 0.3938, 0.5865], ["O", 0.454, 0.2707, 0.5434], ["O", 0.3333, 0.1793, 0.9244], ["O", 0.7559, 0.2613, 0.8056], ["O", 0.1086, 0.2081, 0.699], ["Sc", 0.4883, 0.7951, 0.7722], ["Zn", 0.6572, 0.2154, 0.934], ["O", 0.9225, 0.003, 0.6487], ["O", 0.235, 0.6589, 0.6898], ["O", 0.455, 0.9927, 0.5476], ["Sc", 0.747, 0.233, 0.7424], ["Sc", 0.4585, 0.1538, 0.7712], ["O", 0.5312, 0.3493, 0.6353], ["O", 0.6364, 0.4806, 0.8123], ["Sc", 0.2648, 0.5157, 0.7677], ["O", 0.1705, 0.0279, 0.9604], ["O", 0.0519, 0.5184, 0.4753], ["Zn", 0.7914, 0.4357, 0.7857], ["Zn", 0.4677, 0.9715, 0.6853], ["O", 0.7616, 0.0096, 0.8316], ["Sc", 0.5989, 0.5748, 0.5234], ["O", 0.5187, 0.9619, 0.8877], ["O", 0.6388, 0.9149, 0.6813], ["O", 0.3676, 0.4479, 0.8867], ["O", 0.8738, 0.5753, 0.805], ["Zn", 0.1805, 0.8166, 0.6868], ["O", 0.0094, 0.8041, 0.8658], ["O", 0.1596, 0.9558, 0.5502], ["O", 0.4541, 0.7508, 0.8331], ["Sc", 0.3131, 0.9288, 0.5887], ["Sc", 0.1367, 0.2247, 0.8049], ["O", 0.6444, 0.6247, 0.4518], ["O", 0.8533, 0.3744, 0.7333], ["O", 0.3842, 0.8702, 0.4461], ["O", 0.5598, 0.7557, 0.949], ["Zn", 0.8294, 0.7021, 0.7625], ["Sc", 0.5928, 0.9785, 0.5923], ["Sc", 0.1367, 0.4352, 0.5204], ["Zn", 0.901, 0.1174, 0.6007], ["O", 0.7627, 0.5921, 0.5485], ["O", 0.2867, 0.4104, 0.7159], ["Zn", 0.7247, 0.5903, 0.8504], ["Sc", 0.7551, 0.6724, 0.937], ["O", 0.3785, 0.4401, 0.8054], ["O", 0.9878, 0.9383, 0.4753], ["Zn", 0.6326, 0.3216, 0.8434], ["O", 0.6712, 0.5308, 0.9676], ["O", 0.5188, 0.4584, 0.4805], ["O", 0.2159, 0.3997, 0.0011], ["O", 0.2507, 0.3351, 0.4694], ["O", 0.6388, 0.81, 0.5891], ["O", 0.8078, 0.0561, 0.7376], ["Zn", 0.2497, 0.9723, 0.7534], ["Zn", 0.0081, 0.6724, 0.9045], ["O", 0.1121, 0.3871, 0.7772], ["Sc", 0.0846, 0.3185, 0.6036], ["O", 0.7501, 0.0586, 0.9538], ["O", 0.3115, 0.5646, 0.9501], ["O", 0.0842, 0.7831, 0.9482], ["O", 0.023, 0.4631, 0.5692], ["Zn", 0.0387, 0.9054, 0.5963], ["O", 0.6887, 0.0439, 0.5374], ["O", 0.517, 0.5408, 0.5802], ["Zn", 0.8636, 0.5052, 0.684], ["O", 0.5611, 0.5992, 0.8863], ["O", 0.9691, 0.329, 0.8469], ["Zn", 0.5884, 0.0416, 0.8421], ["Sc", 0.8399, 0.9532, 0.5161], ["Sc", 0.0293, 0.4935, 0.8222], ["O", 0.1194, 0.5988, 0.0002], ["Zn", 0.5244, 0.2636, 0.6863], ["O", 0.1231, 0.1272, 0.451], ["Zn", 0.4969, 0.7152, 0.6009], ["O", 0.8024, 0.6498, 0.7072], ["O", 0.0937, 0.1339, 0.6095], ["Sc", 0.8477, 0.4569, 0.5787], ["Zn", 0.6706, 0.7487, 0.6926], ["O", 0.9225, 0.835, 0.7861], ["O", 0.5323, 0.9924, 0.7833], ["O", 0.0655, 0.5167, 0.8862], ["O", 0.0206, 0.2583, 0.9455], ["Zn", 0.3165, 0.8498, 0.8424], ["O", 0.8747, 0.365, 0.4518], ["O", 0.2623, 0.9205, 0.8897], ["Sc", 0.7148, 0.2818, 0.6238], ["Zn", 0.9719, 0.9861, 0.7588], ["O", 0.3404, 0.7595, 0.5816], ["O", 0.7138, 0.0978, 0.6158], ["O", 0.2213, 0.7412, 0.4856], ["O", 0.8999, 0.2894, 0.6143], ["Zn", 0.3822, 0.0078, 0.9199], ["O", 0.4412, 0.9761, 0.6277], ["O", 0.3705, 0.9028, 0.9766], ["O", 0.1069, 0.9477, 0.7187], ["Sc", 0.876, 0.1659, 0.8397], ["Zn", 0.7111, 0.9514, 0.7729], ["Sc", 0.507, 0.4794, 0.9297], ["O", 0.81, 0.5232, 0.8954], ["Zn", 0.2213, 0.5096, 0.9031], ["O", 0.7, 0.2102, 0.6837], ["Zn", 0.119, 0.8643, 0.5037], ["O", 0.4377, 0.6189, 0.753], ["O", 0.9225, 0.1075, 0.5394], ["O", 0.2128, 0.2403, 0.8587], ["O", 0.5644, 0.2986, 0.747], ["O", 0.9108, 0.8545, 0.5619], ["O", 0.8544, 0.3798, 0.9812], ["O", 0.1495, 0.6133, 0.8024], ["O", 0.9995, 0.1168, 0.7972], ["O", 0.4539, 0.3751, 0.9776], ["O", 0.5628, 0.3275, 0.8989], ["O", 0.9187, 0.6347, 0.9537], ["Sc", 0.2021, 0.4923, 0.6699], ["Zn", 0.3182, 0.2712, 0.9732], ["Zn", 0.7904, 0.2127, 0.5286], ["Zn", 0.7831, 0.7453, 0.5692], ["O", 0.5345, 0.0215, 0.4691], ["Zn", 0.0794, 0.7735, 0.808], ["O", 0.2202, 0.8666, 0.7969], ["Zn", 0.5971, 0.518, 0.636], ["O", 0.8112, 0.8366, 0.9738], ["Zn", 0.2711, 0.235, 0.7147], ["Sc", 0.5496, 0.1349, 0.5155], ["Zn", 0.8935, 0.1179, 0.9293], ["Sc", 0.5581, 0.7869, 0.8867], ["Zn", 0.1022, 0.1179, 0.5442], ["O", 0.2761, 0.1441, 0.772], ["Zn", 0.3862, 0.3689, 0.5007], ["Zn", 0.4523, 0.5569, 0.8419], ["O", 0.7622, 0.4714, 0.6355], ["O", 0.7354, 0.7612, 0.8772], ["O", 0.3031, 0.4931, 0.5373], ["Zn", 0.3321, 0.6635, 0.5312], ["O", 0.6628, 0.7856, 0.7623], ["O", 0.7554, 0.8301, 0.4799], ["O", 0.8002, 0.2364, 0.8973], ["O", 0.4203, 0.1381, 0.7061], ["Sc", 0.0986, 0.9156, 0.909], ["Zn", 0.5167, 0.4589, 0.7667], ["O", 0.7259, 0.3343, 0.5619], ["Sc", 0.0848, 0.0591, 0.6656], ["O", 0.2505, 0.3963, 0.6212], ["Zn", 0.8521, 0.8609, 0.8453], ["Sc", 0.3848, 0.2767, 0.8717], ["O", 0.3837, 0.8614, 0.7227], ["O", 0.5362, 0.6643, 0.661]]}, "definitions": "The barrier for holes is the channel's valence edge less the insulator's, and that for electrons is the insulator's conduction edge less the channel's. By our own rule, the glass's valence edge passes over one filled level for every 20 anions, which in oxides usually puts it 0.2 to 0.7 eV under the highest, and with nitrogen can put it further. Its conduction edge passes over up to as many empty levels that are spread over fewer than ten atoms.", "run_times": ["r²SCAN and HSE06 on the channel's crystal in our DFT code (8 atoms): 227 s on 16 vCPUs (AMD EPYC).", "melt, quench and vibrations of the glass with PET-MAD, 6 runs (121 atoms): 1,532 to 2,779 s each on 4 vCPUs (AMD EPYC, Intel Xeon).", "r²SCAN relaxation of the glass in our DFT code, 6 runs (121 atoms): 198 to 556 s each on 16 vCPUs (AMD EPYC, Intel Xeon).", "levels of the glass in our DFT code, once with HSE06 and twice with dielectric-dependent PBE0, 6 runs (121 atoms): 420 to 1,261 s each on 16 vCPUs (AMD EPYC, Intel Xeon).", "melt and quench of the insulator on the channel with PET-MAD, 10 runs (247 atoms): 689 to 1,807 s each on 16 vCPUs (AMD EPYC, Intel Xeon).", "r²SCAN relaxation of the stack in our DFT code, 10 runs (247 atoms): 240 to 1,325 s each on 16 vCPUs (AMD EPYC, Intel Xeon)."]}